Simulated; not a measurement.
{"formula": "Y2Ga3Al", "space_group": "Cm", "property": "plasma frequency and Fermi velocity", "method": {"name": "r²SCAN", "program": "The DFT code and BoltzTraP2 26.3.1", "known_error": "In our tests on 28 metals, its plasma frequencies missed the measured ones by 13% in the median and were mostly too high, most of all in the magnets Fe and FeSn, at 1.7 and 2.6 times the measured."}, "notes": ["BoltzTraP2 interpolated the bands from 452 irreducible k-points. The sums over the Fermi surface are at 300 K, without spin–orbit coupling. The plasma frequency is Drude's, unscreened. All electrons are taken to have one mean free path λ, which isn't calculated. Correlations that make electrons heavier are left out."], "structure": {"cell": {"a": 10.684, "b": 4.244, "c": 7.035, "beta": 130.19}, "sites": [["Y", "2a", 0, 0, 0], ["Y", "2a", 0.1192, 0, 0.6239], ["Ga", "2a", 0.3958, 0, 0.5966], ["Ga", "2a", 0.7176, 0, 0.4137], ["Ga", "2a", 0.7213, 0, 0.022], ["Al", "2a", 0.3953, 0, 0.206]], "relaxed_in": "r²SCAN", "starting_structure": "a calculated one from the Alexandria database"}, "values": {"plasma_frequency_eV": 3.84, "rms_fermi_velocity_1e5_m_per_s": 4.81, "resistivity_times_mean_free_path_1e-16_ohm_m2": 16.9, "lowest_plasma_frequency_eV": 3.45, "highest_plasma_frequency_eV": 4.49, "resistivity_times_mean_free_path_along_best_axis_1e-16_ohm_m2": 11.8, "resistivity_times_mean_free_path_along_worst_axis_1e-16_ohm_m2": 22.5}, "ground_state": {"method": "r²SCAN", "program": "dft", "energy_above_hull_meV_per_atom": 49, "magnetic_order": "none"}, "notes_on_the_results": {"notes": ["The plasma frequency is 4.49 eV along c, 3.49 along b and 3.45 normal to the bc plane, with a root mean square of 3.84. On their own k-mesh, these sums have 0.50 states per eV and atom at the Fermi level.", "The resistivity times λ is 11.8 × 10⁻¹⁶ Ω m² along c, 20.7 along b and 22.5 normal to the bc plane, with a harmonic mean of 16.9."]}, "run_times": {"this_property": ["r²SCAN single point with band energies (6 atoms, 360 k-points, bands at 176 k-points): 26 s on 4 vCPUs (AMD EPYC).", "r²SCAN single point with band energies, 2 runs (6 atoms, 360 k-points): 14 s (bands at 452 k-points) and 14 s (bands at 320 k-points) on 16 vCPUs (AMD EPYC).", "BoltzTraP2, band interpolation and Boltzmann transport, 2 runs (6 atoms, 4 bands): 3 s (176 irreducible k-points) and 3 s (452 irreducible k-points) on 4 vCPUs (AMD EPYC).", "Together these used 9.6 vCPU-minutes."]}}